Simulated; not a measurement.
{"formula": "CsKMo3O10", "space_group": "P-1", "property": "surface energy and band edges", "of": {"face": "(0 1 0)", "termination": "K, with O at 0.54 Å beneath it as cut"}, "method": {"name": "r²SCAN on a slab, with HSE06 for the band edges that are marked so", "program": "dft", "known_error": "In our tests on ten faces, ionisation energies were on average 0.4 eV off in HSE06 and 0.8 in r²SCAN, and up to 1.1 and 1.7 too low (MgO), and seven faces' affinities 0.3 and 0.4 eV off on average, and up to 0.9 and 1.2; the surface energy is untested."}, "notes": ["The cut breaks 11.4 K–O (2.75 to 3.19 Å) and 5.7 Cs–O (3.04 to 3.24 Å) bonds per nm², for the two new faces together.", "The slab is bare and stoichiometric. A learned potential (PET-OMat) chose its cut and starting positions, from which r²SCAN relaxed it, with its middle held. A reconstruction may have been missed.", "The remaining notes are on the crystal's structure and ground state.", "In a wide-gap oxide of Ti, V, Nb, Ta, Mo or W, the gap in r²SCAN is typically 0 to 15% below the measured edge of absorption, by our tests."], "values": {"surface_energy_J_per_m2": 0.26, "ionisation_energy_eV": 6.44, "electron_affinity_eV": 2.73, "ionisation_energy_hse06_eV": 7.2, "electron_affinity_hse06_eV": 2.41, "gap_at_face_eV": 3.71, "tensile_surface_stress_averaged_over_directions_N_per_m": 0.1, "outer_atoms_move_out_from_slab_middle_A": {"K": -0.44}}, "structure": {"cell": {"a": 8.251, "b": 8.356, "c": 8.532, "alpha": 64.23, "beta": 86.19, "gamma": 74.15}, "sites": [["Cs", "2i", 0.1895, 0.2676, 0.4143], ["K", "2i", 0.3443, 0.526, 0.7756], ["Mo", "2i", 0.0509, 0.1988, 0.9623], ["Mo", "2i", 0.2723, 0.8342, 0.3072], ["Mo", "2i", 0.4656, 0.9317, 0.8574], ["O", "2i", 0.0857, 0.3769, 0.774], ["O", "2i", 0.0954, 0.8981, 0.1299], ["O", "2i", 0.0997, 0.6933, 0.9421], ["O", "2i", 0.1491, 0.8517, 0.4715], ["O", "2i", 0.2389, 0.1246, 0.1115], ["O", "2i", 0.2506, 0.0317, 0.814], ["O", "2i", 0.3442, 0.6, 0.372], ["O", "2i", 0.4536, 0.9065, 0.3594], ["O", "2i", 0.4805, 0.843, 0.0964], ["O", "2i", 0.491, 0.269, 0.1692]], "relaxed_in": "r²SCAN", "starting_structure": "a measured one from the Crystallography Open Database", "slab": {"atoms": 90, "thickness_A": 21.7, "surface_cell": {"a": 8.25, "b": 8.53, "gamma": 93.8}}}, "ground_state": {"method": "r²SCAN", "program": "dft", "energy_above_hull_meV_per_atom": 0, "magnetic_order": "none"}, "notes_on_the_results": {"notes": ["Another cut of this face gives 0.27 J/m²."]}, "run_times": {"this_property": ["The learned potential PET-OMat, first guess at the structure, which DFT may not use (30 atoms): 12 s on 4 vCPUs (Intel Xeon).", "The learned potential PET-OMat, screening and relaxations of candidate slabs, 4 runs: from 4.0 min (at most 128 atoms, 1 face) to 21 min (at most 128 atoms, 16 faces) on 16 vCPUs, summing to 39 min.", "r²SCAN relaxation in a fixed cell, 8 runs (4 k-points, cell with vacuum): from 28 s (60 atoms, 8 steps) to 64 s (60 atoms, 10 steps) on 16 vCPUs, summing to 5.7 min.", "r²SCAN single point, 15 runs: from 9 s (30 atoms, 36 k-points) to 77 s (90 atoms, 9 k-points, cell with vacuum) on 16 vCPUs, summing to 6.4 min.", "r²SCAN single point with band energies, 5 runs: from 12 s (30 atoms, 18 k-points, bands at 1 k-point) to 87 s (90 atoms, 9 k-points, bands at 20 k-points, cell with vacuum) on 16 vCPUs, summing to 5.5 min.", "r²SCAN single point with band energies (30 atoms, 12 k-points, bands at 1 k-point): 12 s on 4 vCPUs (AMD EPYC).", "HSE06 single point with band energies (30 atoms, 12 k-points, bands at 3 k-points): 60 s on 16 vCPUs (Intel Xeon).", "HSE06 single point, 4 runs (60 atoms, 4 k-points, cell with vacuum): 66 s to 3.0 min each on 16 vCPUs, summing to 6.7 min.", "Together these used 17 vCPU-hours.", "These runs were for 4 cuts of its faces together."]}}